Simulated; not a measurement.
{"formula": "Ba2NiGe", "space_group": "R3m", "property": "one free layer's structure and bands, and the energy to peel it off the crystal", "method": {"name": "r²SCAN+rVV10", "program": "dft", "known_error": "Layers with moments or a Hubbard U are all but untested against measurement, and in our tests of r²SCAN+rVV10 on others its exfoliation energies lay within the wide scatter of measurements for three crystals and 35% under the one measurement for a fourth, and of gapless layers only graphene has been compared, whose work function it put 0.3 eV too low."}, "notes": ["Energies are for each Å² that the layer has in the crystal.", "The layer's values leave out spin–orbit coupling.", "r²SCAN can give a metal moments that the real one lacks, so the layer's may be false, and so may the bands that it has with them.", "The layer was relaxed with about 14 Å of vacuum between its images, keeping its symmetry, and wasn't tested for distortions or unstable vibrations. Its cell is converged to about 0.3% by its stress, with any steps made between relaxations in fixed cells.", "The space group and the ground state are the bulk crystal's, as are the sizes of the errors in the later notes, though their warnings about the method hold for the layer too."], "caution": "Some of these results are doubtful; see the notes after them.", "structure": {"free_layer": {"layer_group_in_its_standard_setting": "p-6m2", "cell": {"a": 4.373, "b": 4.373, "gamma": 120.0}, "columns": ["element", "x", "y", "height_Å"], "atoms": [["Ba", 0.0, 0.0, -2.02], ["Ba", 0.0, 0.0, 2.02], ["Ni", 0.3333, 0.6667, 0.0], ["Ge", 0.6667, 0.3333, 0.0]], "relaxed_in": "r²SCAN+rVV10"}, "bulk_crystal": {"cell": {"a": 4.296, "c": 26.504}, "sites": [["Ba", "3a", 0, 0, 0], ["Ba", "3a", 0, 0, 0.1609], ["Ni", "3a", 0, 0, 0.4137], ["Ge", "3a", 0, 0, 0.7472]], "relaxed_in": "r²SCAN+rVV10", "starting_structure": "a calculated one from the Alexandria database"}}, "values": {"exfoliation_energy_meV_per_Å2": 33.8, "exfoliation_energy_meV_per_atom": 135, "layer_band_gap_eV": 0.0, "layer_states_at_fermi_level_per_eV_per_atom": 0.41, "layer_work_function_eV": 2.74, "layer_magnetic_order": "ferromagnetic", "layer_net_moment_μB_per_formula_unit": 0.16, "layer_thickness_between_outermost_nuclei_Å": 4.04, "layer_strain_when_freed_percent": 1.8, "layer_spacing_in_the_crystal_Å": 8.83, "shortest_contact_between_layers_Å": 5.2}, "ground_state": {"method": "r²SCAN+rVV10", "program": "dft", "energy_above_hull_meV_per_atom": 108, "magnetic_order": "none"}, "notes_on_the_results": {"notes": ["Those differ slightly, which adds to the error of any difference between the runs, and can by itself fail a check.", "Unlike the crystal, the free layer has moments, from a start with parallel spins, which alone was tried.", "The shortest contact between the crystal's layers is Ba–Ba, which may be partly a chemical bond, unlike those in the van der Waals crystals of our tests."]}, "run_times": {"this_property": ["r²SCAN+rVV10 single point (4 atoms, 1,352 k-points): 28 s on 4 vCPUs (AMD EPYC).", "r²SCAN+rVV10 single point (4 atoms, 1,352 k-points): 27 s on 16 vCPUs (AMD EPYC).", "r²SCAN+rVV10 single point, 4 runs (4 atoms, 169 k-points, cell with vacuum): from 14 s to 87 s (spin-polarised) on 4 vCPUs (AMD EPYC), summing to 4.5 min.", "r²SCAN+rVV10 relaxation in a fixed cell, 3 runs (4 atoms, 169 k-points, spin-polarised, cell with vacuum): from 43 s (3 steps) to 60 s (4 steps) on 16 vCPUs (AMD EPYC), summing to 2.6 min.", "r²SCAN+rVV10 single point with band energies (4 atoms, 169 k-points, bands at 90 k-points, spin-polarised, cell with vacuum): 45 s on 16 vCPUs (AMD EPYC).", "Together these used 81 vCPU-minutes."]}}